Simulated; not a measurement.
{"formula": "NbAuGa", "space_group": "P2_1/m", "property": "Mössbauer parameters", "of": {"nucleus": "197Au"}, "method": {"name": "r²SCAN", "program": "dft", "known_error": "Those of linear gold(I) were 11 to 38% too small, and those of square-planar gold(III) up to 1.9 mm/s off, most of all where the measured one is near zero."}, "notes": ["Spin–orbit coupling is left out, which can move the gradients at and beside Au. In our tests it moved some heavy elements' by next to nothing, and Bi's in Bi₂Se₃ by over half."], "structure": {"cell": {"a": 2.983, "b": 4.462, "c": 7.664, "beta": 95.76}, "sites": [["Nb", "2e", 0.1468, 0.25, 0.0988], ["Au", "2e", 0.7248, 0.25, 0.4238], ["Ga", "2e", 0.3601, 0.25, 0.7681]], "relaxed_in": "r²SCAN", "starting_structure": "a calculated one from the Alexandria database"}, "values": {"sites": {"Au": {"isomer_shift_mm_per_s": null, "quadrupole_splitting_mm_per_s": 0.35, "Vzz_1e21_V_per_m2": 3.33, "asymmetry": 0.06, "Vzz_axis": "at 71° to its shortest bond (to Ga)"}}}, "ground_state": {"method": "r²SCAN", "program": "dft", "energy_above_hull_meV_per_atom": 35, "magnetic_order": "none"}, "notes_on_the_results": {"notes": ["The parameters are for atoms at rest. Velocities are for the γ ray of 77.3 keV. The splitting has the sign of eQVzz, for the ground level's tabulated quadrupole moment Q of +547 mb (Stone, IAEA, INDC(NDS)-0833, 2021).", "At Au the isomer shift comes out as +1.52 mm/s.", "At Au, a coarser mesh of k-points changes the quadrupole splitting by 0.02 mm/s.", "By Löwdin's projections in the DFT code, Au's d orbitals hold 9.63 electrons, and dxy + dx²−y² − (dxz + dyz)/2 − dz² is −0.03, with z along the axis of Vzz. These counts move charge from anions to cations, so they compare only between sites with like neighbours, and to about 0.03 electron. A positive imbalance makes Vzz more positive, but uneven p orbitals, which aren't counted, often outweigh it.", "The isomer shift is against a source in Pt, from the density at the nucleus by a straight line that is fitted to the measured shifts of 12 sites. It misses those by nearly a fifth of their range, so the shift isn't given as a value."]}, "run_times": {"this_property": ["r²SCAN single point with electric field gradients (6 atoms, 3,840 k-points): 34 s on 16 vCPUs (Intel Xeon).", "r²SCAN single point with electric field gradients on a coarser k-mesh as a check (6 atoms, 1,764 k-points): 37 s on 4 vCPUs (Intel Xeon).", "r²SCAN single point (6 atoms, 910 k-points): 40 s on 4 vCPUs (AMD EPYC).", "Together these used 14 vCPU-minutes."]}}